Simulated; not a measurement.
{"property": "how strain changes a hop's barrier", "host": "bixbyite Sc2O3", "formula": "Sc2O3", "defect": "an interstitial He", "symbol": "He_i", "method": "Plane-wave PAW DFT, in a supercell of 160 sites with one k-point away from Γ, Gaussian smearing of 0.01 eV and no symmetry, at 0 K and without vibrations, dispersion or spin–orbit coupling. The starts are the lowest form and the highest saddle of the lowest path for long-range travel that a search with elastic bands had found in r²SCAN, without strain and with an older build. r²SCAN relaxed the atoms to 0.005 eV/Å without strain, and to 0.01 at each strain of the series. The saddle, to twice those forces, came from a minimum-mode search that tested its curvature and order once but not its ends, and was mostly followed by relaxations across that mode and our own Newton steps along it. HSE06 and PBEsol each moved the atoms again, without strain. Each method has its own lattice and elastic constants, and its cutoff's middle is 570 eV in r²SCAN, 510 eV in HSE06 and 510 eV in PBEsol. Each relaxed cell was searched for lower electronic states. A strained one starts from the unstrained structure and magnetic order, so another form may come lower under strain. Dipoles come from the stress less the perfect supercell's, averaged over the defect's own symmetry.", "known_error": "This kind missed its check against measurements. The main methods missed five measured migration volumes, all small, by 93% of their mean size on average. Only one was in a host with a gap, germanium, where r²SCAN has the right sign but over twice the size. No saddle's anisotropy was checked. A migration volume can depend on the supercell's size, mostly in oxides and Ge. In r²SCAN a larger supercell changed 13 of 77 migration volumes by over 10% and 0.5 Å³, with a median of 19% among those. Ten of them were among the 32 in oxides, and two among the five in Ge.", "definitions": "Strain and stress are positive in tension. The conventional cell's a lies along x and its b in the plane of x and y, and tensors are listed as xx, yy, zz, yz, xz and xy. The elastic dipole is minus the formation energy's slope in the strain, with the atoms' chemical potentials fixed. The relaxation volume is that energy's slope in the pressure, where 1 Å³ is 6.24 meV/GPa. It's the crystal's change of volume at a fixed number of sites. An atom's listed neighbours are only its nearest, and may leave out bonds that are over about a tenth longer. The barrier is the saddle's energy over the lowest form's, which needn't lie beside it, and leaves out the defect's formation. The migration dipole is the saddle's less the mean over the lowest form's orientations, and a positive migration volume means that pressure raises the barrier. Under biaxial strain the crystal is a film on the named plane with a free face, and under uniaxial stress a bar along the named direction with free sides, both by linear elasticity. Slopes are for the printed orientation under each equivalent plane or direction. The series takes at each sign the one that lowers the energy most, as if the defect could turn, and does so for the form and the saddle separately, so it gives the easiest copy of this hop, which needn't be enough for long-range travel. The barrier's slopes hold only while a strain splits the lowest form's orientations by less than kT.", "notes": ["This charge needn't be the stable one at a given Fermi level."], "host_crystal": {"space_group": "Ia-3", "a_b_c_Å": {"r²SCAN": [9.834, 9.834, 9.834], "HSE06": [9.825, 9.825, 9.825], "PBEsol": [9.788, 9.788, 9.788]}, "volume_per_atom_Å3": {"r²SCAN": 11.89, "HSE06": 11.85, "PBEsol": 11.72}, "bulk_modulus_GPa": {"r²SCAN": 182, "HSE06": 182, "PBEsol": 179}, "elastic_constants_in_r²SCAN_GPa": {"C11": 288, "C12": 129, "C44": 93}, "band_gap_eV": {"r²SCAN": 4.44, "HSE06": 5.71, "PBEsol": 3.86}, "gap_under_pressure_meV_per_GPa": {"r²SCAN": 8.3, "HSE06": 8.1, "PBEsol": 6.1}}, "lowest_form": {"charge": 0, "net_spin_μB": 0, "structure_in_r²SCAN": {"point_group_within_0.1_Å": "3", "in_words": "One He lies between the sites, with 6 O at 2.27 to 2.31 Å and 4 Sc at 2.31 to 2.35 Å.", "nearest_atoms_Å": ["He 0.00 0.00 0.00", "O 2.23 -0.42 0.04", "O -0.42 -0.04 -2.23", "O -0.04 2.23 0.42", "O -2.30 -0.05 -0.06", "O 0.06 -2.30 0.05", "Sc 1.13 -1.36 -1.49", "Sc -1.35 1.49 -1.13", "Sc 1.49 1.13 1.36", "O -0.05 0.06 2.30", "Sc -1.36 -1.36 1.36"]}, "Bader_charges_and_volumes_in_r²SCAN": "He -0.05 e and 5.2 Å³; the perfect host's O -1.40 e and 14.1 Å³; the perfect host's Sc +2.10 e and 8.6 Å³", "elastic_dipole_eV": {"r²SCAN": [2.9, 2.9, 2.9, 0.2, 0.2, -0.2], "HSE06": [3.0, 3.0, 3.0, 0.3, 0.3, -0.3], "PBEsol": [2.9, 2.9, 2.9, 0.2, 0.2, -0.2]}, "relaxation_volume_Å3": {"r²SCAN": 2.6, "HSE06": 2.7, "PBEsol": 2.6}}, "saddle": {"charge": 0, "net_spin_μB": 0, "structure_in_r²SCAN": {"point_group_within_0.1_Å": "1", "in_words": "One He lies between the sites, with 3 O at 1.95 to 1.97 Å and 2 Sc at 2.12 to 2.20 Å.", "nearest_atoms_Å": ["He 0.00 0.00 0.00", "O -0.98 -0.57 -1.59", "O -0.97 1.67 0.41", "O 1.53 -0.70 1.03", "Sc 0.43 -2.01 -0.52", "Sc 0.43 0.86 1.98"]}, "Bader_charges_and_volumes_in_r²SCAN": "He -0.05 e and 5.0 Å³", "elastic_dipole_eV": {"r²SCAN": [7.2, 4.5, 4.7, 0.3, 1.9, -2.3], "HSE06": [7.3, 4.7, 4.8, 0.4, 1.9, -2.2], "PBEsol": [7.0, 4.4, 4.7, 0.4, 1.8, -2.2]}, "relaxation_volume_Å3": {"r²SCAN": 4.8, "HSE06": 4.9, "PBEsol": 4.8}}, "hop": {"largest_moves_between_its_ends": "He by (1.4, 1.1, -1.3) Å", "barrier_eV": {"r²SCAN": 1.11, "HSE06": 1.1, "PBEsol": 1.05}, "migration_dipole_eV": {"r²SCAN": [4.3, 1.6, 1.8, 0.3, 1.9, -2.3], "HSE06": [4.3, 1.7, 1.8, 0.4, 1.9, -2.2], "PBEsol": [4.1, 1.5, 1.8, 0.4, 1.8, -2.2]}, "migration_volume_Å3": {"r²SCAN": 2.2, "HSE06": 2.2, "PBEsol": 2.2}, "slopes_of_the_barrier": {"meV_per_%_of_biaxial_strain": {"(0 0 1)": {"r²SCAN": -43, "HSE06": -44, "PBEsol": -40}, "(0 1 0)": {"r²SCAN": -46, "HSE06": -45, "PBEsol": -45}, "(1 0 0)": {"r²SCAN": 5, "HSE06": 3, "PBEsol": 5}}, "meV_per_%_of_strain_under_uniaxial_stress": {"[1 1 0]": {"r²SCAN": 12, "HSE06": 11, "PBEsol": 11}, "[1 -1 0]": {"r²SCAN": -44, "HSE06": -45, "PBEsol": -42}, "[1 0 -1], [0 1 -1]": {"r²SCAN": 6, "HSE06": 6, "PBEsol": 5}, "[1 0 1]": {"r²SCAN": -41, "HSE06": -41, "PBEsol": -39}, "[0 1 1]": {"r²SCAN": -2, "HSE06": -4, "PBEsol": -3}}}, "classical_rates_with_an_assumed_prefactor_of_1e13_per_s": {"at_400_°C": {"log10_of_hops_per_s": {"r²SCAN": 4.7, "HSE06": 4.8, "PBEsol": 5.1}, "factor_at_1_GPa_of_pressure": {"r²SCAN": 0.79, "HSE06": 0.79, "PBEsol": 0.79}, "range_of_the_methods_in_decades": 0.4}}}, "agreement_of_the_methods": "Each of the defect's volumes and slopes has 3 methods. Of the 8 that aren't close to zero, they agree on every sign, and their range is a median 3% of the largest size.", "series_in_r²SCAN": {"hydrostatic_pressure": {"volume_change_%": [-1.5, 0.0, 1.5], "pressure_GPa": [2.83, 0.0, -2.64], "lowest_form": {"change_in_formation_energy_meV": [45, 0, -44], "mean_distance_from_He_to_its_6_nearest_O_Å": [2.273, 2.287, 2.301]}, "saddle": {"change_in_formation_energy_meV": [83, 0, -82], "mean_distance_from_He_to_its_3_nearest_O_Å": [1.953, 1.966, 1.978]}, "barrier_eV": [1.148, 1.109, 1.071]}, "biaxial_strain_on_(0 0 1)_unless_another_is_named": {"strain_%": [-2.0, -1.0, 0.0, 1.0, 2.0], "stress_GPa": [-6.42, -3.11, 0.0, 2.92, 5.64], "volume_change_per_unit_strain": 1.1, "lowest_form": {"change_in_formation_energy_meV": [83, 37, 0, -28, -46], "mean_distance_from_He_to_its_6_nearest_O_Å": [2.266, 2.277, 2.287, 2.297, 2.308]}, "saddle": {"plane": ["(1 0 0)", "(1 0 0)", null, "(0 1 0)", "(0 1 0)"], "change_in_formation_energy_meV": [52, 27, 0, -81, -168], "mean_distance_from_He_to_its_3_nearest_O_Å": [1.958, 1.962, 1.966, 1.978, 1.994]}, "barrier_eV": [1.078, 1.099, 1.109, 1.056, 0.988]}, "uniaxial_stress_along_[1 1 0]_unless_another_is_named": {"strain_%": [-1.0, 0.0, 1.0], "stress_GPa": [-2.34, 0.0, 2.25], "volume_change_per_unit_strain": 0.42, "lowest_form": {"direction": ["[1 1 0]", null, "[1 -1 0]"], "change_in_formation_energy_meV": [10, 0, -15], "mean_distance_from_He_to_its_6_nearest_O_Å": [2.284, 2.287, 2.292]}, "saddle": {"direction": ["[1 1 0]", null, "[1 -1 0]"], "change_in_formation_energy_meV": [0, 0, -57], "mean_distance_from_He_to_its_3_nearest_O_Å": [1.965, 1.966, 1.973]}, "barrier_eV": [1.1, 1.109, 1.067]}}, "run_times": ["r²SCAN relaxation and search for lower states of the perfect supercell, in the DFT code (160 atoms): 311 s on 8 vCPUs (AMD EPYC).", "r²SCAN relaxation and search for lower states, in the DFT code (161 atoms): 382 s on 8 vCPUs (AMD EPYC 9755).", "r²SCAN relaxations and searches for lower states under strain of the perfect supercell, in the DFT code, 6 runs (160 atoms): 551 to 1,122 s each on 8 vCPUs (AMD EPYC).", "r²SCAN relaxations and searches for lower states under strain, in the DFT code (161 atoms): 3,303 s on 8 vCPUs (AMD EPYC 9755).", "r²SCAN saddle search and search for lower states, in the DFT code (161 atoms): 1,174 s on 8 vCPUs (AMD EPYC 9755).", "r²SCAN saddle searches and searches for lower states under strain, in the DFT code (161 atoms): 3,609 s on 8 vCPUs (AMD EPYC 9755).", "HSE06 relaxation and search for lower states of the perfect supercell, in the DFT code (160 atoms): 33 s on one H200.", "HSE06 relaxation and search for lower states, in the DFT code (161 atoms): 47 s on one H100.", "HSE06 saddle search and search for lower states, in the DFT code (161 atoms): 41 s on one H100.", "PBEsol relaxation and search for lower states of the perfect supercell, in the DFT code (160 atoms): 114 s on 8 vCPUs (AMD EPYC).", "PBEsol relaxation and search for lower states, in the DFT code (161 atoms): 186 s on 8 vCPUs (AMD EPYC 9755).", "PBEsol saddle search and search for lower states, in the DFT code (161 atoms): 186 s on 8 vCPUs (AMD EPYC 9755)."]}